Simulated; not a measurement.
{"formula": "GdHSe", "space_group": "P-6m2", "property": "effective masses", "method": {"name": "r²SCAN without spin–orbit coupling or phonons, as the bare bands' conductivity masses, averaged over each edge's carriers at 300 K", "program": "The DFT code and BoltzTraP2 26.3.1", "known_error": "We have no test on magnets, whose masses depend strongly on the functional."}, "notes": ["A carrier's mass is the harmonic mean over directions.", "The distance to the next band is the least at one k-point, among the states within 0.1 eV of the edge.", "Spin–orbit coupling on its heavy atoms can change the masses markedly.", "The moments are held in their order, which a real crystal may have lost at 300 K. Another order, even of nearly the same energy, can halve or double a heavy mass.", "The remaining notes are on the crystal's structure and ground state.", "The gap in r²SCAN is typically 20 to 30% too narrow, by our tests.", "r²SCAN can choose the wrong magnetic order, or give one to a crystal that really has none."], "caution": "The crystal's structure or ground state is in some doubt; see the notes after the results.", "values": {"electron_mass_mₑ": 0.44, "electron_masses_by_direction_mₑ": {"in the ab plane": 0.36, "along c": 0.8}, "electron_density_of_states_mass_mₑ": 0.45, "effective_density_of_conduction_states_at_300_K_per_cm3": 7.5e+18, "distance_to_the_next_conduction_band_of_its_spin_eV": 0.41, "hole_mass_mₑ": 0.32, "hole_masses_by_direction_mₑ": {"in the ab plane": 0.23, "along c": 1.4}, "hole_density_of_states_mass_mₑ": 0.4, "effective_density_of_valence_states_at_300_K_per_cm3": 6.4e+18, "distance_to_the_next_valence_band_of_its_spin_eV": 0.83}, "structure": {"cell": {"a": 3.882, "c": 3.954}, "sites": [["Gd", "1a", 0, 0, 0], ["H", "1c", "1/3", "2/3", 0], ["Se", "1f", "2/3", "1/3", 0.5]], "relaxed_in": "r²SCAN", "starting_structure": "a calculated one from the Materials Project"}, "ground_state": {"method": "r²SCAN", "program": "dft", "energy_above_hull_meV_per_atom": 0, "magnetic_order": "antiferromagnetic"}, "notes_on_the_results": {"notes": ["The magnetic cell is twice as large as the crystal's primitive cell. That folds the bands, so the next band can be the same one, brought from another wavevector.", "The remaining notes are on the crystal's structure and ground state.", "Learned potentials relaxed some other structures of this formula and put them higher, and DFT didn't calculate them, so one may still be lower."]}, "run_times": {"this_property": ["r²SCAN single point with band energies, 6 runs (6 atoms, 500 k-points, spin-polarised): from 11 s (bands at 100 k-points) to 18 s (bands at 320 k-points) on 16 vCPUs, summing to 81 s.", "BoltzTraP2, band interpolation and Boltzmann transport (6 atoms, 4 bands, 509 irreducible k-points): 34 s on 4 vCPUs (Intel Xeon).", "Together these used 24 vCPU-minutes."]}}